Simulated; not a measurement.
{"material": "Ir(001) on CaCO₃(10−14) (calcite structure)", "family": "metal films on oxides and halides", "design": {"metal": "Ir(001)", "substrate": "CaCO3(10-14)"}, "interface": "Ir(001) on CaCO₃(10−14) (calcite structure)", "metal_structure": "fcc", "model": "A clean film on a clean face, at 0 K. It is strained to a common cell with at least six of its atoms to a layer, and never to a smaller one or a multiple of that, even where the two lattices match, so it usually meets the face at many different sites. The work of adhesion is the work to part them, or twice the metal's surface energy if that is less. The contact angle follows from it by the Young–Dupré equation.", "method": "r²SCAN+rVV10 with PAW at 450 eV, in the DFT code. The learned potential PET-MAD searched for the face's reconstruction and the film's placing, and DFT relaxed the lowest that it found, with the ceramic's lower half held and the film's outer layers rigid. There is no dipole correction. Each material's crystal and surface energy, and an insulator's band edges, were calculated once beforehand, and aren't among this design's timed runs.", "check_against_measurements": {"summary": "The work of adhesion was compared with published wetting, mostly read at second hand (Harding 1970, Ogino 1973, Li 1992, Gladkikh 2015, and others). Nearly all is of liquid drops, whose works were divided by 0.78, the median ratio of the liquids' measured tensions to the calculated surface energies. On 46 pairs, changes were 0.73 J/m² off, against 0.84 for predicting none, but changes of substrate alone were no better than predicting none, and Fe, Co and Ni on silica came out about 1 J/m² too low. So the least change is supported only for a change of metal. A single contact angle, fitted to all pairs, does better, at 0.60. Pairs that reacted in the laboratory were left out, though some are allowed here, such as Ti on MgO. The angle was not scored, and the height and the barrier are unchecked. Three pairs that were found later, on Y₂O₃ and BaTiO₃, were missed by 0.4 to 0.6 J/m², and leave those figures nearly as they are. Only 16 of the listed crystals were compared, so the rest are unchecked, as are films of Sb, Bi and compounds.", "properties": {"work of adhesion": {"bar": "missed, with an error in a change of 0.73 J/m² where at most 0.45 was allowed, and 73% of signs right where 80% were needed", "least_change_taken_as_resolved": "0.8 J/m²"}}, "failed": {"a work of adhesion's change between two substrates": "an error in a change of 0.68 J/m², against a bar of 0.45 and 0.60 for predicting no change"}}, "work_of_adhesion_J_per_m2": 0.87, "work_to_part_J_per_m2": 0.87, "work_to_part_before_sides_relax_J_per_m2": 1.13, "work_to_part_by_PET_MAD_J_per_m2": 0.37, "given_back_as_sides_relax_J_per_m2": {"film": 0.06, "ceramic": 0.19}, "contact_angle_degrees": 139, "metal_surface_energy_J_per_m2": 3.55, "ceramic_surface_energy_mean_of_both_faces_J_per_m2": 0.64, "first_layer_above_highest_ceramic_atom_angstrom": 2.15, "first_layer_to_nearest_ceramic_atom": {"Ir–O": {"least_angstrom": 2.12, "mean_angstrom": 2.99, "film_atoms": 16, "film_atoms_near_the_least": 4, "near_means_within_angstrom": 0.35}, "Ir–Ca": {"least_angstrom": 3.23, "mean_angstrom": 3.46, "film_atoms": 16, "film_atoms_near_the_least": 12, "near_means_within_angstrom": 0.35}, "Ir–C": {"least_angstrom": 3.04, "mean_angstrom": 3.54, "film_atoms": 16, "film_atoms_near_the_least": 4, "near_means_within_angstrom": 0.35}}, "in_the_top_angstrom_of_a_cell_of_the_bare_face": "4 O, 2 C and 2 Ca", "area_angstrom2": 120.4, "film_principal_strains": [0.0481, -0.0232], "angle_as_laid_between_film_shortest_in_plane_bond_and_face_shortest_repeat_degrees": 47.0, "k_mesh": [3, 2, 1], "electron_barrier_with_HSE06_edges_eV": 4.43, "ceramic_HSE06_gap_on_its_mesh_eV": 7.19, "barrier_range_over_the_middle_atoms_eV": 0.14, "barrier_definition": "The bulk's HSE06 conduction edge, lined up on the electrostatic potential at the slab's middle atoms, less the slab's r²SCAN+rVV10 Fermi level. The range is the span of those atoms' line-ups. That span is between single sites of a thin, relaxed slab, and isn't the mean's error. In 173 test designs the innermost atoms alone moved the mean by at most about 0.25 eV.", "bulk_HSE06_and_r2SCAN_edges_seconds_on_16_CPUs": 52, "crystals": ["CaCO₃ is indexed in R-3c, with a = 4.994 Å, c = 16.799 Å, as DFT relaxed it. It started from the Crystallography Open Database's entry 9000965, which PET-MAD relaxed first."], "structure_relaxed_by_PET_MAD": {"cell_angstrom": [[-6.827, -4.242, 0.0], [7.906, -12.725, 0.0], [0.0, 0.0, 26.464]], "elements": ["O", "O", "O", "O", "O", "O", "Ca", "Ca", "Ca", "C", "C", "C", "C", "C", "C", "O", "O", "O", "Ca", "Ca", "Ca", "O", "O", "O", "O", "O", "O", "O", "O", "O", "O", "O", "O", "O", "O", "O", "Ca", "Ca", "Ca", "C", "C", "C", "C", "C", "C", "O", "O", "O", "Ca", "Ca", "Ca", "O", "O", "O", "O", "O", "O", "O", "O", "O", "O", "O", "O", "O", "O", "O", "Ca", "Ca", "Ca", "C", "C", "C", "C", "C", "C", "O", "O", "O", "Ca", "Ca", "Ca", "O", "O", "O", "O", "O", "O", "O", "O", "O", "Ir", "Ir", "Ir", "Ir", "Ir", "Ir", "Ir", "Ir", "Ir", "Ir", "Ir", "Ir", "Ir", "Ir", "Ir", "Ir", "Ir", "Ir", "Ir", "Ir", "Ir", "Ir", "Ir", "Ir", "Ir", "Ir", "Ir", "Ir", "Ir", "Ir", "Ir", "Ir", "Ir", "Ir", "Ir", "Ir", "Ir", "Ir", "Ir", "Ir", "Ir", "Ir", "Ir", "Ir", "Ir", "Ir", "Ir", "Ir", "Ir", "Ir", "Ir", "Ir", "Ir", "Ir", "Ir", "Ir", "Ir", "Ir", "Ir", "Ir", "Ir", "Ir", "Ir", "Ir"], "positions_angstrom": [[-0.38, -8.112, 5.501], [-3.015, -3.87, 5.501], [2.256, -12.354, 5.501], [3.876, -7.35, 5.5], [1.241, -3.108, 5.5], [6.512, -11.592, 5.5], [0.221, -11.637, 6.257], [-2.414, -7.395, 6.257], [-5.049, -3.153, 6.257], [-2.728, -10.549, 6.18], [-5.363, -6.307, 6.18], [-0.093, -14.79, 6.18], [0.654, -8.376, 6.18], [-1.981, -4.134, 6.18], [3.29, -12.618, 6.18], [-3.488, -9.5, 6.097], [-6.123, -5.259, 6.097], [-0.853, -13.742, 6.097], [3.62, -9.492, 6.256], [0.985, -5.25, 6.256], [6.255, -13.734, 6.256], [1.256, -9.523, 6.095], [-1.379, -5.281, 6.095], [3.892, -13.764, 6.095], [-1.699, -10.497, 6.98], [-4.334, -6.256, 6.98], [0.937, -14.739, 6.98], [1.159, -7.477, 6.979], [-1.476, -3.235, 6.979], [3.794, -11.718, 6.979], [3.626, -8.748, 8.45], [0.991, -4.506, 8.45], [6.261, -12.989, 8.45], [-1.745, -7.721, 8.451], [-4.381, -3.479, 8.451], [0.89, -11.963, 8.451], [1.618, -7.813, 9.227], [-1.018, -3.572, 9.227], [4.253, -12.055, 9.227], [1.229, -10.995, 9.227], [-1.407, -6.753, 9.227], [-4.042, -2.511, 9.227], [4.642, -8.874, 9.227], [2.007, -4.632, 9.227], [-0.628, -0.39, 9.227], [0.55, -9.902, 9.227], [-2.085, -5.661, 9.227], [3.185, -14.144, 9.227], [-1.796, -9.934, 9.227], [-4.431, -5.692, 9.227], [0.839, -14.176, 9.227], [2.686, -5.724, 9.227], [0.05, -1.483, 9.227], [5.321, -9.966, 9.227], [-0.39, -6.864, 9.995], [-3.046, -2.643, 10.03], [2.242, -11.119, 10.007], [-1.849, -12.152, 10.008], [-4.498, -7.923, 10.03], [0.802, -16.397, 9.996], [-1.774, -8.996, 11.436], [-4.535, -4.962, 11.486], [0.686, -13.373, 11.526], [2.275, -8.304, 11.526], [-0.408, -3.985, 11.489], [5.108, -12.443, 11.43], [-1.311, -12.48, 12.293], [-3.956, -8.52, 12.291], [1.312, -16.932, 12.232], [2.517, -7.146, 12.039], [-0.215, -3.001, 12.276], [5.292, -11.51, 12.277], [-0.85, -9.246, 12.275], [-3.565, -5.223, 12.271], [1.834, -13.666, 12.033], [1.612, -6.227, 12.004], [-0.973, -1.981, 12.261], [4.591, -10.448, 12.278], [2.189, -10.49, 12.296], [-0.641, -6.17, 12.23], [-3.344, -1.886, 12.292], [-0.208, -10.344, 12.27], [-2.984, -6.354, 12.254], [2.254, -14.886, 12.007], [3.652, -6.854, 12.527], [0.818, -3.045, 13.075], [6.286, -11.657, 13.117], [-0.534, -8.29, 13.114], [-3.15, -4.278, 13.072], [2.605, -12.775, 12.506], [-4.29, -9.989, 15.327], [-3.556, -7.4, 15.314], [-2.298, -13.17, 15.336], [-1.582, -10.589, 15.338], [-0.874, -7.93, 15.204], [-6.934, -9.494, 15.302], [-0.366, -16.361, 15.204], [0.397, -13.65, 15.316], [1.132, -11.076, 15.336], [-4.933, -12.688, 15.315], [1.677, -19.53, 15.189], [2.373, -16.858, 15.303], [3.1, -14.268, 15.327], [-3.063, -15.822, 15.338], [5.097, -17.417, 15.188], [-1.079, -18.999, 15.314], [-6.0, -11.093, 17.12], [-5.262, -8.399, 17.134], [-4.01, -14.245, 17.17], [-3.293, -11.592, 17.151], [-2.534, -8.931, 17.135], [-1.835, -6.292, 17.048], [-2.003, -17.405, 17.136], [-1.309, -14.78, 17.126], [-0.592, -12.131, 17.171], [0.125, -9.472, 17.127], [-0.049, -20.61, 17.108], [0.676, -17.947, 17.049], [1.35, -15.312, 17.12], [2.104, -12.663, 17.153], [3.363, -18.483, 17.108], [4.095, -15.843, 17.133], [-4.274, -10.003, 19.047], [-3.556, -7.352, 19.047], [-2.298, -13.184, 19.047], [-1.579, -10.533, 19.047], [-0.86, -7.882, 19.047], [-6.969, -9.472, 19.047], [-0.321, -16.365, 19.047], [0.398, -13.714, 19.047], [1.116, -11.063, 19.047], [-4.993, -12.654, 19.047], [1.655, -19.547, 19.047], [2.374, -16.896, 19.047], [3.093, -14.244, 19.047], [-3.016, -15.835, 19.047], [5.069, -17.426, 19.047], [-1.04, -19.016, 19.047], [-5.981, -11.063, 20.964], [-5.262, -8.412, 20.964], [-4.004, -14.244, 20.964], [-3.286, -11.593, 20.964], [-2.567, -8.942, 20.964], [-1.849, -6.291, 20.964], [-2.028, -17.426, 20.964], [-1.309, -14.775, 20.964], [-0.591, -12.124, 20.964], [0.128, -9.472, 20.964], [-0.051, -20.607, 20.964], [0.667, -17.956, 20.964], [1.386, -15.305, 20.964], [2.104, -12.654, 20.964], [3.362, -18.486, 20.964], [4.081, -15.835, 20.964]]}, "structure_relaxed_by_DFT": {"cell_angstrom": [[-6.827, -4.242, 0.0], [7.906, -12.725, 0.0], [0.0, 0.0, 26.464]], "elements": ["O", "O", "O", "O", "O", "O", "Ca", "Ca", "Ca", "C", "C", "C", "C", "C", "C", "O", "O", "O", "Ca", "Ca", "Ca", "O", "O", "O", "O", "O", "O", "O", "O", "O", "O", "O", "O", "O", "O", "O", "Ca", "Ca", "Ca", "C", "C", "C", "C", "C", "C", "O", "O", "O", "Ca", "Ca", "Ca", "O", "O", "O", "O", "O", "O", "O", "O", "O", "O", "O", "O", "O", "O", "O", "Ca", "Ca", "Ca", "C", "C", "C", "C", "C", "C", "O", "O", "O", "Ca", "Ca", "Ca", "O", "O", "O", "O", "O", "O", "O", "O", "O", "Ir", "Ir", "Ir", "Ir", "Ir", "Ir", "Ir", "Ir", "Ir", "Ir", "Ir", "Ir", "Ir", "Ir", "Ir", "Ir", "Ir", "Ir", "Ir", "Ir", "Ir", "Ir", "Ir", "Ir", "Ir", "Ir", "Ir", "Ir", "Ir", "Ir", "Ir", "Ir", "Ir", "Ir", "Ir", "Ir", "Ir", "Ir", "Ir", "Ir", "Ir", "Ir", "Ir", "Ir", "Ir", "Ir", "Ir", "Ir", "Ir", "Ir", "Ir", "Ir", "Ir", "Ir", "Ir", "Ir", "Ir", "Ir", "Ir", "Ir", "Ir", "Ir", "Ir", "Ir"], "positions_angstrom": [[-0.38, -8.112, 5.501], [-3.015, -3.87, 5.501], [2.256, -12.354, 5.501], [3.876, -7.35, 5.5], [1.241, -3.108, 5.5], [6.512, -11.592, 5.5], [0.221, -11.637, 6.257], [-2.414, -7.395, 6.257], [-5.049, -3.153, 6.257], [-2.728, -10.549, 6.18], [-5.363, -6.307, 6.18], [-0.093, -14.79, 6.18], [0.654, -8.376, 6.18], [-1.981, -4.134, 6.18], [3.29, -12.618, 6.18], [-3.488, -9.5, 6.097], [-6.123, -5.259, 6.097], [-0.853, -13.742, 6.097], [3.62, -9.492, 6.256], [0.985, -5.25, 6.256], [6.255, -13.734, 6.256], [1.256, -9.523, 6.095], [-1.379, -5.281, 6.095], [3.892, -13.764, 6.095], [-1.699, -10.497, 6.98], [-4.334, -6.256, 6.98], [0.937, -14.739, 6.98], [1.159, -7.477, 6.979], [-1.476, -3.235, 6.979], [3.794, -11.718, 6.979], [3.626, -8.748, 8.45], [0.991, -4.506, 8.45], [6.261, -12.989, 8.45], [-1.745, -7.721, 8.451], [-4.381, -3.479, 8.451], [0.89, -11.963, 8.451], [1.618, -7.813, 9.227], [-1.018, -3.572, 9.227], [4.253, -12.055, 9.227], [1.229, -10.995, 9.227], [-1.407, -6.753, 9.227], [-4.042, -2.511, 9.227], [4.642, -8.874, 9.227], [2.007, -4.632, 9.227], [-0.628, -0.39, 9.227], [0.55, -9.902, 9.227], [-2.085, -5.661, 9.227], [3.185, -14.144, 9.227], [-1.796, -9.934, 9.227], [-4.431, -5.692, 9.227], [0.839, -14.176, 9.227], [2.686, -5.724, 9.227], [0.05, -1.483, 9.227], [5.321, -9.966, 9.227], [-0.381, -6.86, 9.985], [-3.041, -2.643, 10.024], [2.251, -11.116, 9.998], [-1.842, -12.146, 9.999], [-4.496, -7.918, 10.025], [0.81, -16.391, 9.985], [-1.758, -8.955, 11.41], [-4.533, -4.955, 11.462], [0.707, -13.312, 11.509], [2.329, -8.317, 11.508], [-0.401, -3.99, 11.464], [5.16, -12.453, 11.408], [-1.324, -12.469, 12.269], [-3.966, -8.547, 12.246], [1.308, -16.946, 12.196], [2.528, -7.137, 11.99], [-0.232, -2.992, 12.238], [5.314, -11.506, 12.243], [-0.838, -9.23, 12.244], [-3.562, -5.242, 12.238], [1.854, -13.661, 11.987], [1.593, -6.25, 11.926], [-1.009, -1.986, 12.214], [4.595, -10.456, 12.233], [2.191, -10.512, 12.269], [-0.653, -6.167, 12.197], [-3.375, -1.884, 12.245], [-0.21, -10.337, 12.235], [-3.002, -6.383, 12.214], [2.228, -14.896, 11.927], [3.655, -6.789, 12.47], [0.814, -3.003, 13.027], [6.32, -11.62, 13.088], [-0.498, -8.275, 13.087], [-3.115, -4.3, 13.029], [2.675, -12.807, 12.457], [-4.285, -9.994, 15.256], [-3.551, -7.392, 15.264], [-2.294, -13.177, 15.268], [-1.586, -10.579, 15.286], [-0.863, -7.926, 15.144], [-6.947, -9.491, 15.26], [-0.36, -16.352, 15.144], [0.394, -13.659, 15.273], [1.127, -11.068, 15.268], [-4.943, -12.686, 15.273], [1.7, -19.527, 15.122], [2.369, -16.871, 15.26], [3.097, -14.261, 15.256], [-3.058, -15.825, 15.286], [5.109, -17.398, 15.122], [-1.072, -18.998, 15.264], [-6.003, -11.09, 17.047], [-5.263, -8.4, 17.042], [-4.011, -14.249, 17.088], [-3.288, -11.594, 17.075], [-2.552, -8.941, 17.063], [-1.842, -6.293, 16.984], [-2.017, -17.416, 17.063], [-1.304, -14.789, 17.053], [-0.595, -12.131, 17.088], [0.12, -9.465, 17.052], [-0.054, -20.612, 17.035], [0.671, -17.952, 16.984], [1.354, -15.317, 17.047], [2.105, -12.66, 17.076], [3.359, -18.49, 17.036], [4.094, -15.845, 17.042], [-4.275, -10.006, 18.971], [-3.556, -7.355, 18.971], [-2.298, -13.187, 18.971], [-1.58, -10.536, 18.971], [-0.861, -7.885, 18.971], [-6.97, -9.476, 18.971], [-0.322, -16.369, 18.971], [0.397, -13.717, 18.971], [1.115, -11.066, 18.971], [-4.993, -12.657, 18.971], [1.655, -19.55, 18.971], [2.373, -16.899, 18.971], [3.092, -14.248, 18.971], [-3.017, -15.838, 18.971], [5.068, -17.429, 18.971], [-1.04, -19.02, 18.971], [-5.982, -11.066, 20.888], [-5.263, -8.415, 20.888], [-4.005, -14.248, 20.888], [-3.286, -11.596, 20.888], [-2.568, -8.945, 20.888], [-1.849, -6.294, 20.888], [-2.029, -17.429, 20.888], [-1.31, -14.778, 20.888], [-0.591, -12.127, 20.888], [0.127, -9.476, 20.888], [-0.052, -20.61, 20.888], [0.666, -17.959, 20.888], [1.385, -15.308, 20.888], [2.104, -12.657, 20.888], [3.362, -18.489, 20.888], [4.08, -15.838, 20.888]]}, "run_times": ["search of a film's placings with PET-MAD (154 atoms): 358 s on 16 vCPUs (AMD EPYC).", "r²SCAN+rVV10 relaxation of a slab, 5 runs (64 to 154 atoms): 37 to 744 s each on 16 vCPUs (AMD EPYC, Intel Xeon).", "r²SCAN+rVV10 levels of a slab (154 atoms): 96 s on 16 vCPUs (AMD EPYC)."]}